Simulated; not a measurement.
{"formula": "Li7O2Br3", "space_group": "I4/mmm", "property": "Seebeck coefficient against doping and temperature", "of": {"carriers": "holes"}, "method": {"name": "Boltzmann equation at a constant relaxation time, on HSE06's bands with spin–orbit coupling, as our own script fitted them to its levels and r²SCAN's", "program": "The DFT code and BoltzTraP2 26.3.1", "known_error": "In our only tests with gaps over 1 eV in r²SCAN, on three oxides and TiCoSb, whose gaps reach 2.2 eV, it fell short of all 14 measured coefficients, typically by a third. Our checks add no k-points between the lines that a note describes, so a value can occasionally be off by several times what they show, above all where many bands cross near an edge, as in a supercell."}, "notes": ["Each mass is that of one parabolic band with as many holes and the same conductivity or Seebeck coefficient.", "The values without an axis are for grains of all orientations side by side.", "While one sign of carrier conducts, the coefficient depends on how the relaxation time changes with energy, and not on its length. The second set of values has scattering in proportion to the density of states, which in doped crystals missed measurements by more, nearly always falling short, and sometimes had the wrong sign.", "Doping only moves the Fermi level in the static crystal's bands, which is crude at 10²¹ per cm³. Phonon drag and polarons are left out, and whether the crystal can be so doped or so heated isn't calculated.", "The remaining notes are on the crystal's structure and ground state.", "The gap in r²SCAN is typically 20 to 30% too narrow, by our tests."], "caution": "Some of these results are doubtful; see the notes after them.", "values": {"net_doping_per_cm3": [1e+18, 1e+19, 1e+20, 1e+21], "seebeck_coefficient_microvolt_per_K": {"300 K": [689, 490, 294, 120], "600 K": [790, 591, 394, 208], "900 K": [844, 646, 448, 254]}, "seebeck_coefficient_with_scattering_by_density_of_states_microvolt_per_K": {"300 K": [656, 457, 258, 57], "600 K": [723, 524, 326, 133], "900 K": [779, 581, 383, 190]}, "seebeck_coefficient_by_axis_microvolt_per_K": {"a": {"300 K": [689, 490, 293, 115], "600 K": [785, 587, 390, 203], "900 K": [841, 643, 445, 252]}, "c": {"300 K": [688, 490, 295, 143], "600 K": [809, 611, 414, 228], "900 K": [856, 658, 460, 265]}}, "conductivity_over_relaxation_time_1e18_per_ohm_m_s": {"300 K": [0.013, 0.13, 1.3, 12], "600 K": [0.01, 0.1, 1.0, 9.2], "900 K": [0.0079, 0.079, 0.78, 7.4]}, "conductivity_over_relaxation_time_by_axis_1e18_per_ohm_m_s": {"a": {"300 K": [0.017, 0.17, 1.7, 15], "600 K": [0.012, 0.12, 1.2, 11], "900 K": [0.0095, 0.094, 0.94, 8.8]}, "c": {"300 K": [0.0067, 0.067, 0.65, 5.9], "600 K": [0.0056, 0.056, 0.56, 5.4], "900 K": [0.0047, 0.047, 0.47, 4.6]}}, "fermi_level_below_the_valence_band_top_eV": {"300 K": [-0.15, -0.09, -0.03, 0.06], "600 K": [-0.36, -0.24, -0.12, 0.01], "900 K": [-0.6, -0.42, -0.24, -0.05]}, "conductivity_mass_in_electron_masses": {"300 K": [2.1, 2.1, 2.1, 2.4], "600 K": [2.8, 2.8, 2.8, 3.1], "900 K": [3.6, 3.6, 3.6, 3.8]}, "seebeck_mass_in_electron_masses": {"300 K": [4.5, 4.5, 4.5, 4.5], "600 K": [5.0, 5.0, 5.0, 5.2], "900 K": [5.0, 5.0, 5.0, 5.1]}, "highest_power_factor_over_relaxation_time_1e10_W_per_m_K2_s": {"300 K": 17, "600 K": 40, "900 K": 48}, "doping_at_that_power_factor_per_cm3": {"300 K": 7e+20, "600 K": 1e+21, "900 K": 1e+21}, "seebeck_coefficient_at_that_power_factor_microvolt_per_K": {"300 K": 145, "600 K": 208, "900 K": 254}, "gap_of_these_bands_eV": 5.92}, "structure": {"cell": {"a": 3.931, "c": 21.619}, "sites": [["Li", "2a", 0, 0, 0], ["Li", "4e", 0, 0, 0.1785], ["Li", "8g", 0, 0.5, 0.0923], ["O", "4e", 0, 0, 0.0912], ["Br", "2b", 0, 0, 0.5], ["Br", "4e", 0, 0, 0.3119]], "relaxed_in": "r²SCAN", "starting_structure": "a calculated one from the Materials Project"}, "ground_state": {"method": "r²SCAN", "program": "dft", "energy_above_hull_meV_per_atom": 23, "magnetic_order": "none"}, "notes_on_the_results": {"notes": ["The bands are r²SCAN's, corrected by a fit to HSE06's own levels at 52 k-points. Near the edges the fit misses a point that is left out of it by about 3 meV, on average.", "The bands have a gap of 5.92 eV, against a gap of 5.28 eV in r²SCAN with spin–orbit coupling.", "Within 0.3 eV of their top, the valence bands have maxima at the zone-boundary point k = (0.5, 0, 0.5) (2 valleys), at the zone-boundary point k = (0.5, 0.5, 0) (2 valleys, 0.06 eV lower), at a point near k = (0.39, 0, 0.01) (4 valleys, 0.10 eV lower), at the zone-boundary point k = (0.5, 0.5, 0.5) (2 valleys, 0.14 eV lower) and further off at other points. Here k is in the reciprocal axes of the conventional cell. Valleys with a barrier of under 15 meV between them count as one. Where two bands cross, the interpolation can make the crossing look like a valley.", "The sums count the calculated bands' states within 1.2 eV of the band edges, with BoltzTraP2's limit on the Fermi function's argument (fd._FD_XMAX) set to 60. For the second set, our script finds the mean squared velocity at each energy in bins of 0.005 meV, on up to eight randomly shifted k-meshes.", "BoltzTraP2 interpolated the bands from 517 k-points that symmetry leaves distinct, and misses further points near the edges by about 1 meV. The crystal's lattice planes lie up to 10.8 Å apart, so each k-point near a band edge was put on a line of 16 across the zone, at right angles to those planes. As a check, the sums were repeated with lines of half as many, and with a Fourier series that is smoother from one line to the next, each time with other random shifts. That changes the given tables of Seebeck coefficients and conductivities by 1% or less, with a coefficient's size taken as at least 86 μV/K and at most 500.", "The highest power factor is sought among the dopings of 10¹⁷ to 10²¹ per cm³ that give the coefficient the carriers' own sign, and leave the Fermi level within 0.5 eV of the gap. At 600 and 900 K it is still rising at one of those limits."]}, "run_times": {"this_property": ["r²SCAN+SOC single point with band energies, 4 runs (12 atoms, 64 k-points): from 5 s (bands at 10 k-points) to 13 s (bands at 120 k-points) on 16 vCPUs (AMD EPYC), summing to 33 s.", "Gaussian-process model of a hybrid's correction to the bands, 3 runs: 1 to 2 s each on 4 vCPUs (AMD EPYC), summing to 4 s.", "HSE06+SOC single point with band energies, 2 runs (12 atoms, 49 k-points, light settings): 51 s (bands at 19 k-points) and 59 s (bands at 23 k-points) on 16 vCPUs (AMD EPYC).", "r²SCAN+SOC single point with band energies, 2 runs (12 atoms, 64 k-points, bands at 198 k-points): 14 to 18 s each on 16 vCPUs (Intel Xeon).", "BoltzTraP2, band interpolation and Boltzmann transport, 3 runs (12 atoms, 9 bands): from 20 s (517 irreducible k-points) to 23 s (285 irreducible k-points) on 4 vCPUs (AMD EPYC), summing to 65 s.", "BoltzTraP2, band interpolation and search for valleys (12 atoms, 9 bands, 127 irreducible k-points): 4 s on 4 vCPUs (AMD EPYC).", "Together these used 52 vCPU-minutes."]}}